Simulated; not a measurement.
{"formula": "Cs2U2ZrSe6", "space_group": "C2/m", "property": "electric field gradients and quadrupole couplings", "method": {"name": "r²SCAN+rVV10", "program": "dft", "known_error": "In our tests on 74 crystals, none a known magnet or with a U, 83 quadrupole couplings lay typically 10% from the measured ones, but small ones can be far off, and in four salts with nearly degenerate d orbitals Fe's Mössbauer splittings were mostly 1.6 to 3 times too large."}, "notes": ["The gradients are for atoms at rest. Vzz is the tensor's principal value of largest size. A coupling is the size of eQVzz/h, for the isotope's tabulated quadrupole moment Q (Stone, IAEA, INDC(NDS)-0833, 2021). A site's number counts its element's sites in the structure's order.", "Spin–orbit coupling is left out, which can move the gradients at and beside U. In our tests it moved some heavy elements' by next to nothing, and Bi's in Bi₂Se₃ by over half.", "The gradients are those of the magnetic state, whose order, uneven filling of the orbitals or slight distortion can give a site a gradient or an asymmetry that the structure's symmetry forbids. Where it makes a site's atoms differ, the largest is given. An NQR line leaves out the hyperfine field of that order, which would split it.", "The remaining notes are on the crystal's structure and ground state.", "A partly filled 5f shell has several states in r²SCAN, and a calculation can end in one that is up to 0.1 eV per atom above the lowest, with another gap and another ranking of the magnetic orders.", "The ground state's moments on uranium are the spins alone, without the orbital moments that spin–orbit coupling brings. The real moments on uranium, and their order, may be quite different, or they may vanish.", "r²SCAN puts the filled 5f levels of uranium too high and the empty ones too low, which can close a gap, and then makes its magnetic order unreliable.", "r²SCAN+rVV10 can give a metal moments that are too large, or that the real one lacks, and can choose the wrong order."], "caution": "Some of these results are doubtful; see the notes after them.", "values": {"sites": {"Cs": {"Vzz_1e21_V_per_m2": -11.6, "asymmetry": 0.11, "Vzz_axis": "at 42° to its shortest bond (to Se)", "isotope": "133Cs", "quadrupole_coupling_size_MHz": 0.959, "highest_NQR_line_MHz": 0.205}, "U": {"Vzz_1e21_V_per_m2": null}, "Zr": {"Vzz_1e21_V_per_m2": -0.85, "asymmetry": 0.58, "isotope": "91Zr", "quadrupole_coupling_size_MHz": 3.61, "highest_NQR_line_MHz": 1.02}, "Se1": {"Vzz_1e21_V_per_m2": 4.07, "asymmetry": 0.12}, "Se2": {"Vzz_1e21_V_per_m2": 4.0, "asymmetry": 0.19}}}, "structure": {"cell": {"a": 7.157, "b": 12.299, "c": 8.858, "beta": 106.03}, "sites": [["Cs", "4g", 0, 0.1703, 0], ["U", "4h", 0, 0.3331, 0.5], ["Zr", "2c", 0, 0, 0.5], ["Se", "4i", 0.2507, 0, 0.315], ["Se", "8j", 0.2224, 0.1565, 0.6862]], "relaxed_in": "r²SCAN+rVV10", "starting_structure": "a calculated one from the Alexandria database"}, "ground_state": {"method": "r²SCAN+rVV10", "program": "dft", "energy_above_hull_meV_per_atom": 18, "magnetic_order": "ferromagnetic", "kind_of_order_is_decided_in_this_method": false}, "notes_on_the_results": {"notes": ["In 10²¹ V/m², Vzz comes out as +8.23 (asymmetry 0.04) at U. That isn't given as a value, since the f shell may be partly filled, and this calculation can't be relied on for which of its orbitals are filled.", "At Zr, Se1 and Se2, a coarser mesh of k-points may change the gradient by up to a quarter, or by 0.04 × 10²¹ V/m² where it is small.", "The remaining notes are on the crystal's structure and ground state.", "The magnetic order is undecided, since an order that lay near or below parallel spins in rougher runs has no final run on this structure.", "The ground state's bands, in r²SCAN+rVV10, touch or overlap only slightly, and that functional can close a real gap.", "Spin–orbit coupling takes the ground state's density of states at the Fermi level from 0.10 to 0.14 per eV per atom."]}, "run_times": {"this_property": ["r²SCAN+rVV10 single point with electric field gradients, with its SCF unconverged, 2 runs (22 atoms, spin-polarised): 46 min (140 k-points) and 3.5 h (280 k-points) on 16 vCPUs (Intel Xeon).", "r²SCAN+rVV10 single point with electric field gradients (22 atoms, 280 k-points, spin-polarised): 3.3 h on 16 vCPUs (Intel Xeon).", "r²SCAN+rVV10 single point with electric field gradients (22 atoms, 140 k-points, spin-polarised): 36 min on 32 vCPUs (Intel Xeon).", "Together these used 141 vCPU-hours."]}}